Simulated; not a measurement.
{"formula": "Pd2OCl2", "space_group": "I4_1/amd", "property": "band gap under pressure", "method": {"name": "r²SCAN, from cells of slightly less and more volume with the shape and atoms relaxed, at 0 K", "program": "dft", "known_error": "In our tests of r²SCAN on nine mostly stiff crystals without moments, the gap's dE/d ln V was on average 1.0 eV from the measured one and its dE/dP 7 meV per GPa, though a soft crystal's error per GPa can be many times that."}, "caution": "The crystal's structure or ground state is in some doubt; see the notes after the results.", "structure": {"origin_choice": 2, "cell": {"a": 6.368, "c": 9.879}, "sites": [["Pd", "8c", 0, 0, 0], ["O", "4a", 0, 0.75, 0.125], ["Cl", "8e", 0, 0.25, 0.1735]], "relaxed_in": "r²SCAN", "starting_structure": "a calculated one from the Materials Project"}, "values": {"gap_slope_with_pressure_meV_per_GPa": 29.8, "gap_slope_with_log_volume_eV": -1.62, "least_direct_gap_slope_with_log_volume_eV": -1.53, "hydrostatic_bulk_modulus_GPa": 54.5}, "ground_state": {"method": "r²SCAN", "program": "dft", "energy_above_hull_meV_per_atom": 26, "band_gap_eV": 1.04, "magnetic_order": "none"}, "notes_on_the_results": {"notes": ["With 2% less and more volume (steps of 0.02 in ln V), and the shape and atoms relaxed, the pressure changes by +1.15 and −1.03 GPa, which is a bulk modulus of 54.5 GPa. Each 1% of volume changes a by 0.27% and c by 0.47%.", "The r²SCAN gap changes by +31 meV when squeezed and by −33 meV when stretched, so dE/d ln V is −1.62 eV and dE/dP is 29.8 meV per GPa.", "The least direct gap changes by +30 meV when squeezed and by −31 meV when stretched, so its dE/d ln V is −1.53 eV and its dE/dP is 28.1 meV per GPa.", "The remaining notes are on the crystal's structure and ground state.", "In our tests on compounds of Rh, Ir, Pd, Pt or Au with oxygen or a halogen, so narrow a gap in r²SCAN was typically 45 to 65% narrower than HSE06's, which may itself be too wide."]}, "run_times": {"this_property": ["r²SCAN relaxation in a fixed cell, 5 runs (10 atoms, 200 k-points): from 5 s (1 step) to 8 s (3 steps) on 16 vCPUs (AMD EPYC), summing to 34 s.", "r²SCAN single point with band energies, 3 runs (10 atoms, 75 k-points, bands at 39 k-points): 12 to 13 s each on 4 vCPUs (AMD EPYC), summing to 37 s.", "Together these used 12 vCPU-minutes."]}}